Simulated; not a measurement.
{"formula": "Sr5Ge2N6", "space_group": "C2/c", "property": "point defect", "of": {"defect": "interstitial Ge"}, "method": {"name": "HSE06 supercell at one k-point, with the atoms held where r²SCAN left them after a search in PBEsol, and corrected for its size, with a higher spin's energy counted from its closed shell's by a second code", "program": "VASP 6.6.1, with our DFT code for the band gap and the permittivities, our DFT code for the energy of a higher spin against its closed shell, and pydefect 0.10.1 for the correction", "known_error": "This sort of defect wasn't checked systematically, but donors' levels deeper than 0.1 eV were 0.3 eV from measured ones on average, and anion vacancies' 0.5 eV. None of those checks against measurement had a state whose energy was counted from its closed shell's by a second code, as one is here."}, "notes": ["Charges from +4 to −2 were calculated, in a supercell of 78 atoms whose images lie 10.4 Å apart. There, at one mean-value k-point, away from Γ, VASP relaxed 26 defect structures with PBEsol, and then, with r²SCAN, the best at each charge that the defect held. A relaxation stops, often at its first step in the second functional, once it is predicted to gain under 4 meV more in the first or 8 meV in the second, and that gain is counted. One that runs out of steps may have up to 50 meV left. The size correction (after Kumagai and Oba) uses a static permittivity of 17 to 37 by axis.", "The remaining notes are on the crystal's structure and ground state.", "The gap in r²SCAN is typically 20 to 30% too narrow, by our tests."], "caution": "Some of these results are doubtful; see the notes after them.", "structure": {"cell": {"a": 10.381, "b": 6.556, "c": 13.561, "beta": 100.17}, "sites": [["Sr", "4e", 0, 0.1215, 0.25], ["Sr", "8f", 0.0581, 0.2344, 0.9968], ["Sr", "8f", 0.1553, 0.4122, 0.7155], ["Ge", "8f", 0.223, 0.3746, 0.4239], ["N", "8f", 0.0564, 0.4613, 0.373], ["N", "8f", 0.1484, 0.0435, 0.6483], ["N", "8f", 0.2169, 0.0744, 0.4364]], "relaxed_in": "r²SCAN", "starting_structure": "a calculated one from the Materials Project"}, "values": {"host_band_gap_eV": 2.51, "stable_charges": [4, 2, 0, -1], "transition_levels": [{"charges": "+4/+2", "above_valence_band_eV": 0.88, "below_conduction_band_eV": 1.63}, {"charges": "+2/0", "above_valence_band_eV": 1.71, "below_conduction_band_eV": 0.8}, {"charges": "0/-1", "above_valence_band_eV": 2.01, "below_conduction_band_eV": 0.5}]}, "ground_state": {"method": "r²SCAN", "program": "our DFT code", "energy_above_hull_meV_per_atom": 0, "magnetic_order": "none"}, "notes_on_the_results": {"notes": ["VASP then ran HSE06 on seven of the defect's structures and on the perfect cell, with the atoms held. Those are the states that were stable in r²SCAN or might become so, and the hybrid hasn't tested any other charge. The valence-band top is the perfect cell's highest level, moved by r²SCAN's step from its k-point to the true top, and the gap of 2.5 eV is HSE06's by our DFT code.", "As the Fermi level rises through the gap, the defect's charge goes from +4 to +2, then 0, then −1. (+4/+2) lies 0.88 eV above the valence-band top and 1.63 eV below the conduction-band bottom. It takes more than one electron at once (negative U), and there the charge +3 lies 0.14 eV higher. (+2/0) lies 1.71 eV above the valence-band top and 0.80 eV below the conduction-band bottom. It takes more than one electron at once (negative U), and there the charge +1 lies 0.22 eV higher. (0/−1) lies 2.01 eV above the valence-band top and 0.50 eV below the conduction-band bottom.", "At a charge of +2, it has 3 N at 1.96 to 2.14 Å, and one Sr atom has moved 1.1 Å away from it. At a charge of 0, with two unpaired electrons and 43% of the atoms' spin on one Ge, it has 1 N at 1.89 Å. At a charge of +4, it has 4 N at 1.91 to 2.05 Å, and 2 N atoms have moved 0.8 to 1.0 Å towards it. At a charge of −1, with one unpaired electron and 54% of the atoms' spin on one Ge, it has 1 N at 1.94 Å, and one N atom has moved 0.8 Å off its site.", "Where a closed shell's last filled and first empty orbitals lay close in energy and were at least partly localised, our DFT code relaxed it in r²SCAN both without spin and as a triplet. For the charge of 0, where they lay 0.78 eV apart, the triplet was then relaxed in VASP too, and there it lies 0.11 eV lower than the closed shell, and so takes its place. So the spin at 0 is unsure in r²SCAN. Our DFT code then ran HSE06 on both spins, each held at its own structure in r²SCAN. The higher spin's energy is VASP's for the closed shell plus our DFT code's difference, and its atoms' spins are our DFT code's, by Hirshfeld's partition. In HSE06 the triplet at 0 is 0.08 eV lower than the closed shell, and takes its place. That is too near for HSE06 to settle the spin. No state with opposed spins and no net moment was sought.", "Each charge's spin was chosen at a k-point that splits degenerate levels, and in PBEsol unless another came close there or a triplet was run as above, so a higher one may be the true one. Only its likeliest places were calculated, so a lower one may have been missed. Only the nearest neighbours are listed, so longer bonds may be left out.", "HSE06 often makes so wide a gap too narrow, by a few tenths of an eV or, in the widest, by over 2 eV, so levels may lie further from one edge or both than is given, and one just inside the true gap may be missed."]}, "run_times": {"this_property": ["Our DFT code, r²SCAN single point (26 atoms, 24 k-points): 23 s on 4 vCPUs (AMD EPYC).", "Our DFT code, HSE06 single point with band energies (26 atoms, 30 k-points, bands at 3 k-points): 4.0 min on 16 vCPUs (AMD EPYC).", "Our DFT code, r²SCAN single point with band energies (26 atoms, 50 k-points, bands at 4 k-points): 26 s on 16 vCPUs (Intel Xeon).", "Our DFT code, r²SCAN DFPT Γ-point phonons, permittivity and Born charges with their ground state (26 atoms, 32 k-points, further k-points of its own for the field's response): 2.4 min on 16 vCPUs (AMD EPYC).", "Our DFT code, r²SCAN DFPT Γ-point phonons with their ground state (26 atoms, 147 k-points): 4.1 min on 16 vCPUs (AMD EPYC).", "pydefect, finite-size charge corrections, 34 runs: 2 to 4 s each on 4 vCPUs (AMD EPYC), summing to 95 s.", "Our DFT code, r²SCAN relaxation of a supercell's atoms, to compare its spins, 2 runs (79 atoms, 1 k-point): 4.6 min (4 steps) and 14 min (spin-polarised, 7 steps) on 4 vCPUs (Intel Xeon).", "Our DFT code, HSE06 single point of a supercell, to compare its spins, 2 runs (79 atoms, 1 k-point): 2.3 min and 14 min (spin-polarised) on 4 vCPUs (Intel Xeon).", "Its runs, timed or not, include those on the perfect crystal, and the semilocal search for the defect's structures."]}}